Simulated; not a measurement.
{"formula": "ZrTaNb", "space_group": "I4mm", "property": "plasma frequency and Fermi velocity", "method": {"name": "r²SCAN", "program": "The DFT code and BoltzTraP2 26.3.1", "known_error": "In our tests on 28 metals, its plasma frequencies missed the measured ones by 13% in the median and were mostly too high, most of all in the magnets Fe and FeSn, at 1.7 and 2.6 times the measured."}, "notes": ["BoltzTraP2 interpolated the bands from 338 irreducible k-points. The sums over the Fermi surface are at 300 K, without spin–orbit coupling. The plasma frequency is Drude's, unscreened. All electrons are taken to have one mean free path λ, which isn't calculated. Correlations that make electrons heavier are left out."], "structure": {"cell": {"a": 3.383, "c": 10.345}, "sites": [["Zr", "2a", 0, 0, 0], ["Ta", "2a", 0, 0, 0.3157], ["Nb", "2a", 0, 0, 0.6798]], "relaxed_in": "r²SCAN", "starting_structure": "a calculated one from the Alexandria database"}, "values": {"plasma_frequency_eV": 5.34, "rms_fermi_velocity_1e5_m_per_s": 4.08, "resistivity_times_mean_free_path_1e-16_ohm_m2": 7.58, "lowest_plasma_frequency_eV": 4.29, "highest_plasma_frequency_eV": 5.79, "resistivity_times_mean_free_path_along_best_axis_1e-16_ohm_m2": 6.49, "resistivity_times_mean_free_path_along_worst_axis_1e-16_ohm_m2": 11.5}, "ground_state": {"method": "r²SCAN", "program": "dft", "energy_above_hull_meV_per_atom": 86, "magnetic_order": "none"}, "notes_on_the_results": {"notes": ["The plasma frequency is 5.79 eV in the ab plane and 4.29 along c, with a root mean square of 5.34. On their own k-mesh, these sums have 1.29 states per eV and atom at the Fermi level.", "The resistivity times λ is 6.49 × 10⁻¹⁶ Ω m² in the ab plane and 11.5 along c, with a harmonic mean of 7.58."]}, "run_times": {"this_property": ["r²SCAN single point with band energies, 3 runs (3 atoms, 800 k-points): from 8 s (bands at 117 k-points) to 12 s (bands at 338 k-points) on 4 vCPUs (AMD EPYC), summing to 31 s.", "BoltzTraP2, band interpolation and Boltzmann transport, 2 runs (3 atoms, 5 bands): 5 s (117 irreducible k-points) and 7 s (338 irreducible k-points) on 4 vCPUs (Intel Xeon).", "Together these used 2.9 vCPU-minutes."]}}